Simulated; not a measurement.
{"material": "amorphous SiO₂/largely crystalline HfO₂ with an oxide layer of 50% La and 50% W, at 10.9×10¹⁴ cations/cm²", "family": "thinner and thicker dipole layers between amorphous silica and largely crystalline hafnia", "design": {"dopant": "W", "codopant": "La", "share": 50, "cations": 12}, "added_cations_1e14_per_cm2": {"La": 5.44, "W": 5.44}, "method": "Learned potentials made this structure. NEP89 quenched the two films, and PET-MAD relaxed them, and then, with every mass set to 25 u, melted the middle of the stack at 5000 K, held it at 3200 K for 4.5 ps, cooled it to 1400 K in 9 ps and then to 100 K, and relaxed it. r²SCAN at 500 eV (PAW, Γ point, dipole correction) then relaxed it for up to 12 steps, towards 0.12 eV/Å. Atoms tagged 0 stayed where the potentials put them, and those tagged 2 moved as one body. The undoped stacks' and crystalline oxides' values were calculated beforehand in the DFT code, with the same PAW files. A threshold shift is the vacuum step of a blank, which is the same stack with a layer of HfO₂, less this stack's. The blank's layer has as many cations as this one. What HSE06 adds to the blank is taken from a blank with eight. No cell was tested for whether bonds still join the silica to the hafnia.", "check_against_measurements": "At this dose the method failed its check. With La, Al and Y, mean shifts from the blank were 0.37 V off, where predicting no shift gives 0.29, though the three came out in the measured order. From the stack with no layer, which wasn't the check's zero, they were 0.20 V off. The measured values were interpolated or scaled from other doses, and the other elements and quantities are unchecked at this one. Measured with La alone, in other stacks: −55 mV for each 10¹⁴/cm² (Suarez-Segovia et al., IEEE Electron Device Letters), and −0.35 V from a cap of unknown dose (Sato et al., VLSI Symposium 2008). No measured shift was compared for W.", "limits": "There is no silicon channel, gate metal or fixed charge, and the layer was put at the interface by hand. The potentials have no explicit long-range electrostatics. PET-MAD's energies favour large dipoles more than r²SCAN's do, so it probably exaggerates differences between layers. The slab's free faces can set its gap. The melt's height is fixed by an assumed volume for each oxide, which the added thickness mostly repeats.", "note": "This is one small glass. Its step scatters from glass to glass by 0.6 to 1.2 V, depending on the layer, so only the mean of many is a prediction. A state's shares are as the DFT code divides it among the atoms, and another division would give other shares.", "zero_of_the_shifts": "The blank only adds HfO₂ to HfO₂, which should shift nothing, yet its vacuum step lies 0.41 ± 0.05 V from that of the stack with no layer, for an unknown cause. So the zero of these shifts is unsure by about that much, and those from the blank were mostly more negative than the measured ones.", "threshold_shift_of_all_cells_V": {"mean": -0.725, "standard_error": 0.071, "cells": 125, "mean_from_the_stack_with_no_layer": -0.318}, "r2SCAN": {"vacuum_step_hafnia_less_silica_eV": -0.808, "slab_gap_eV": 3.201, "highest_filled_state_shares": {"O": 0.94, "Si": 0.0, "Hf": 0.03, "La": 0.03, "W": 0.0}, "lowest_empty_state_shares": {"O": 0.4, "Si": 0.02, "Hf": 0.0, "La": 0.03, "W": 0.55}, "threshold_shift_V": -0.334, "largest_force_left_eV_per_angstrom": 0.077, "dopants": {"La": {"effective_coordination_number": 5.54, "oxygen_bond_angstrom": 2.449, "share_of_its_oxygens_on_Si": 0.2, "share_of_its_oxygens_on_Hf": 0.3}, "W": {"effective_coordination_number": 4.16, "oxygen_bond_angstrom": 1.808, "share_of_its_oxygens_on_Si": 0.23, "share_of_its_oxygens_on_Hf": 0.15}}, "Si_O_Si_bridges": 43, "oxygens_on_one_Si": 10, "O_O_bonds": 0}, "structure_from_the_learned_potentials": {"cell_angstrom": [10.5, 10.5, 32.0], "elements": "O O O O O O Si O Si Si Si O O O O O Si Si Si O O O O O O Si Si Si O O O Si O O O O Si O O O O Si O O O O Si Si O O Si Si O O Si O O O O O Si Si Si Si O O O Si O O O Si O O Hf O O Hf O Hf O O O Hf O Hf O O O O Hf O Hf Hf Hf Hf O O O O O O Hf O O O Hf O Hf O O O O Hf O O Hf Hf O O O Hf O O Hf O Hf O O O Hf Hf O O O Hf Hf O O O O Hf O O La O W W O O O O O O W O O O O O W O O La O O W La O O O O O O O O O O O La La La W", "tags": "101110011011010001010010011000100001011110010000100011110011111001010101211122122221221112212111211211222111121122221212211221122111221221112221111111111111111111111111111111111111111", "positions_angstrom": [[7.857, 2.457, 10.017], [5.072, 6.774, 6.48], [4.255, 7.554, 9.698], [8.783, 3.872, 12.017], [0.384, 8.216, 11.931], [7.881, 7.636, 6.142], [1.552, 8.604, 6.485], [7.737, 10.382, 9.661], [4.115, 5.882, 9.736], [4.148, 9.952, 6.317], [8.09, 9.1, 10.558], [3.194, 5.299, 10.94], [2.979, 3.093, 6.387], [2.137, 0.848, 12.353], [3.766, 5.393, 8.209], [9.77, 1.144, 8.574], [4.413, 2.364, 6.618], [10.161, 4.076, 11.215], [8.202, 1.289, 8.978], [5.765, 5.78, 9.964], [1.189, 4.68, 7.969], [5.832, 3.13, 6.31], [4.346, 9.728, 12.473], [2.469, 7.542, 7.349], [9.342, 5.638, 5.421], [0.286, 8.23, 10.307], [3.719, 0.626, 11.988], [9.357, 4.074, 5.868], [6.7, 7.83, 8.334], [0.802, 9.751, 7.348], [0.992, 6.879, 9.727], [0.252, 5.694, 8.83], [4.373, 0.968, 5.77], [9.897, 6.681, 7.829], [2.63, 5.498, 5.886], [6.676, 8.27, 10.832], [3.447, 0.871, 8.772], [2.53, 5.894, 13.523], [0.762, 9.714, 9.853], [6.243, 3.424, 11.943], [0.65, 5.158, 11.957], [7.42, 2.819, 6.59], [1.883, 1.278, 8.588], [4.635, 4.369, 13.709], [0.444, 3.66, 5.78], [4.423, 2.023, 8.207], [1.805, 4.212, 6.512], [0.62, 0.262, 8.588], [9.553, 8.557, 19.332], [3.784, 10.035, 7.91], [9.432, 7.019, 6.289], [6.34, 7.835, 6.756], [4.566, 1.731, 12.881], [9.873, 4.74, 9.776], [5.899, 7.406, 9.686], [0.454, 2.649, 11.178], [8.34, 2.939, 5.182], [7.462, 1.465, 7.523], [2.399, 3.4, 12.67], [3.826, 0.739, 10.355], [5.521, 2.97, 13.337], [1.264, 2.198, 12.563], [2.232, 4.92, 12.203], [3.541, 6.37, 6.935], [8.438, 3.956, 7.266], [8.546, 9.401, 12.079], [2.795, 9.296, 5.612], [7.667, 2.725, 11.619], [5.598, 9.187, 6.192], [9.618, 9.962, 14.397], [0.24, 7.899, 5.746], [1.656, 6.459, 14.867], [7.758, 3.125, 24.8], [0.912, 10.053, 21.064], [2.169, 6.649, 22.706], [6.402, 4.869, 22.837], [7.757, 10.126, 24.8], [3.919, 1.371, 25.297], [1.1, 4.916, 22.944], [1.253, 6.62, 26.392], [7.801, 1.373, 26.757], [10.285, 6.622, 24.998], [10.284, 3.122, 25.0], [7.497, 3.104, 22.608], [2.548, 4.871, 26.768], [1.254, 3.12, 26.393], [1.095, 8.373, 22.925], [0.8, 3.152, 21.222], [6.36, 1.426, 22.83], [7.801, 4.872, 26.755], [6.508, 3.12, 26.387], [3.662, 8.359, 23.163], [9.171, 4.871, 25.285], [2.146, 3.103, 22.756], [4.843, 4.79, 21.477], [7.468, 10.197, 22.687], [0.107, 1.371, 26.813], [2.068, 5.86, 18.022], [1.11, 1.31, 22.908], [5.361, 1.37, 26.818], [5.134, 5.192, 16.243], [6.04, 10.105, 21.13], [1.254, 10.12, 26.393], [0.107, 4.872, 26.814], [2.507, 6.624, 24.811], [8.934, 4.87, 23.054], [10.199, 4.861, 21.399], [0.769, 6.613, 21.105], [4.796, 1.382, 21.363], [10.284, 10.12, 25.001], [5.558, 7.073, 14.185], [3.642, 1.267, 23.136], [5.032, 10.12, 25.005], [6.508, 6.619, 26.386], [2.548, 1.374, 26.769], [5.36, 8.369, 26.818], [4.946, 8.456, 21.593], [9.171, 1.371, 25.285], [4.132, 4.985, 19.548], [2.506, 3.125, 24.81], [7.758, 6.624, 24.8], [7.512, 6.605, 22.648], [6.041, 6.722, 21.02], [2.549, 8.373, 26.767], [3.92, 8.37, 25.295], [6.395, 8.37, 22.974], [10.126, 8.392, 21.388], [5.361, 4.87, 26.818], [7.8, 8.372, 26.754], [8.878, 1.454, 23.13], [2.239, 10.099, 22.716], [10.191, 1.326, 21.39], [0.106, 8.369, 26.815], [5.032, 3.12, 25.005], [3.652, 5.059, 23.122], [6.508, 10.119, 26.387], [9.172, 8.37, 25.284], [8.795, 3.078, 21.019], [2.094, 3.187, 17.655], [8.922, 8.251, 23.058], [5.032, 6.62, 25.003], [3.919, 4.87, 25.296], [2.506, 10.127, 24.811], [3.486, 6.848, 21.049], [8.634, 2.606, 18.627], [0.754, 9.602, 17.291], [9.567, 9.271, 17.66], [9.776, 8.497, 13.453], [10.431, 1.312, 19.367], [7.068, 4.482, 18.483], [0.632, 7.612, 14.474], [4.526, 10.261, 17.252], [6.029, 3.134, 20.962], [6.665, 10.243, 15.414], [0.808, 4.347, 17.424], [4.128, 1.537, 19.422], [0.251, 2.173, 13.784], [8.397, 7.514, 13.8], [10.371, 4.617, 18.971], [6.548, 1.586, 17.818], [6.262, 10.39, 17.175], [9.018, 7.873, 16.766], [8.71, 6.504, 20.982], [8.714, 1.764, 14.674], [3.537, 10.051, 21.148], [8.873, 10.167, 21.294], [3.262, 6.742, 19.073], [4.941, 3.334, 18.183], [4.763, 7.201, 18.305], [7.849, 1.427, 12.546], [9.201, 8.146, 9.908], [3.588, 3.148, 21.445], [9.99, 3.324, 16.715], [2.47, 8.334, 19.155], [3.068, 6.87, 15.59], [6.9, 9.043, 18.161], [6.477, 2.714, 14.59], [0.956, 5.296, 15.732], [8.688, 0.318, 17.169], [7.352, 6.643, 18.881], [6.314, 9.261, 13.308], [2.212, 0.218, 19.013], [4.475, 5.854, 14.788]]}, "structure_after_r2SCAN": {"cell_angstrom": [10.5, 10.5, 32.0], "elements": "O O O O O O Si O Si Si Si O O O O O Si Si Si O O O O O O Si Si Si O O O Si O O O O Si O O O O Si O O O O Si Si O O Si Si O O Si O O O O O Si Si Si Si O O O Si O O O Si O O Hf O O Hf O Hf O O O Hf O Hf O O O O Hf O Hf Hf Hf Hf O O O O O O Hf O O O Hf O Hf O O O O Hf O O Hf Hf O O O Hf O O Hf O Hf O O O Hf Hf O O O Hf Hf O O O O Hf O O La O W W O O O O O O W O O O O O W O O La O O W La O O O O O O O O O O O La La La W", "tags": "101110011011010001010010011000100001011110010000100011110011111001010101211122122221221112212111211211222111121122221212211221122111221221112221111111111111111111111111111111111111111", "positions_angstrom": [[7.894, 2.468, 10.001], [5.072, 6.774, 6.48], [4.269, 7.571, 9.688], [8.821, 3.811, 12.045], [0.417, 8.212, 11.9], [7.881, 7.636, 6.142], [1.552, 8.604, 6.485], [7.722, 10.381, 9.635], [4.125, 5.901, 9.726], [4.148, 9.952, 6.317], [8.116, 9.092, 10.511], [3.176, 5.307, 10.889], [2.979, 3.093, 6.387], [2.178, 0.945, 12.374], [3.766, 5.393, 8.209], [9.77, 1.144, 8.574], [4.413, 2.364, 6.618], [10.182, 4.1, 11.226], [8.202, 1.289, 8.978], [5.771, 5.79, 9.959], [1.189, 4.68, 7.969], [5.832, 3.13, 6.31], [4.403, 9.866, 12.466], [2.469, 7.542, 7.349], [9.342, 5.638, 5.421], [0.306, 8.232, 10.292], [3.748, 0.742, 11.981], [9.357, 4.074, 5.868], [6.7, 7.83, 8.334], [0.802, 9.751, 7.348], [1.01, 6.881, 9.701], [0.252, 5.694, 8.83], [4.373, 0.968, 5.77], [9.897, 6.681, 7.829], [2.63, 5.498, 5.886], [6.711, 8.281, 10.822], [3.447, 0.871, 8.772], [2.583, 6.128, 13.376], [0.779, 9.722, 9.846], [6.266, 3.514, 11.808], [0.639, 5.208, 11.961], [7.42, 2.819, 6.59], [1.883, 1.278, 8.588], [4.673, 4.607, 13.494], [0.444, 3.66, 5.78], [4.423, 2.023, 8.207], [1.805, 4.212, 6.512], [0.62, 0.262, 8.588], [9.758, 9.249, 19.121], [3.784, 10.035, 7.91], [9.432, 7.019, 6.289], [6.34, 7.835, 6.756], [4.591, 1.892, 12.822], [9.862, 4.759, 9.788], [5.914, 7.416, 9.701], [0.526, 2.709, 11.169], [8.34, 2.939, 5.182], [7.462, 1.465, 7.523], [2.405, 3.522, 12.736], [3.831, 0.792, 10.346], [5.523, 3.178, 13.223], [1.309, 2.293, 12.58], [2.234, 5.017, 12.19], [3.541, 6.37, 6.935], [8.438, 3.956, 7.266], [8.622, 9.464, 11.993], [2.795, 9.296, 5.612], [7.657, 2.734, 11.589], [5.598, 9.187, 6.192], [9.507, 10.167, 14.307], [0.24, 7.899, 5.746], [1.823, 6.824, 14.723], [7.907, 3.777, 24.556], [1.067, 10.7, 20.839], [2.33, 7.296, 22.456], [6.56, 5.512, 22.61], [7.906, 10.778, 24.557], [4.068, 2.023, 25.053], [1.257, 5.566, 22.7], [1.403, 7.272, 26.148], [7.95, 2.025, 26.514], [10.435, 7.274, 24.755], [10.434, 3.774, 24.757], [7.646, 3.745, 22.382], [2.698, 5.523, 26.525], [1.403, 3.772, 26.149], [1.249, 9.017, 22.693], [0.956, 3.789, 20.994], [6.509, 2.077, 22.614], [7.95, 5.525, 26.512], [6.658, 3.772, 26.143], [3.82, 9.006, 22.913], [9.32, 5.523, 25.041], [2.295, 3.751, 22.519], [5.01, 5.434, 21.254], [7.616, 10.842, 22.451], [0.257, 2.023, 26.569], [2.205, 6.356, 17.823], [1.27, 1.951, 22.675], [5.511, 2.022, 26.574], [5.323, 5.566, 15.946], [6.194, 10.765, 20.908], [1.404, 10.772, 26.149], [0.256, 5.524, 26.571], [2.657, 7.276, 24.567], [9.087, 5.52, 22.814], [10.355, 5.503, 21.166], [0.924, 7.259, 20.869], [4.949, 2.025, 21.144], [10.433, 10.772, 24.758], [5.694, 7.335, 13.817], [3.794, 1.904, 22.895], [5.181, 10.773, 24.762], [6.657, 7.272, 26.142], [2.698, 2.026, 26.526], [5.51, 9.022, 26.574], [5.102, 9.102, 21.342], [9.32, 2.023, 25.041], [4.306, 5.622, 19.334], [2.655, 3.777, 24.566], [7.908, 7.277, 24.556], [7.661, 7.252, 22.405], [6.193, 7.357, 20.792], [2.698, 9.025, 26.523], [4.07, 9.022, 25.052], [6.541, 9.017, 22.73], [10.291, 9.039, 21.174], [5.51, 5.522, 26.574], [7.95, 9.024, 26.511], [9.031, 2.102, 22.892], [2.401, 10.74, 22.474], [10.354, 1.962, 21.169], [0.256, 9.022, 26.571], [5.181, 3.773, 24.762], [3.81, 5.731, 22.879], [6.657, 10.772, 26.143], [9.321, 9.023, 25.041], [8.947, 3.712, 20.799], [2.247, 3.646, 17.563], [9.069, 8.894, 22.822], [5.182, 7.272, 24.76], [4.068, 5.522, 25.053], [2.655, 10.779, 24.567], [3.633, 7.511, 20.781], [8.713, 3.203, 18.465], [0.885, 10.132, 16.971], [9.721, 9.82, 17.419], [9.843, 8.678, 13.421], [10.564, 1.944, 19.141], [7.213, 5.075, 18.229], [0.825, 8.024, 14.429], [4.522, 10.805, 17.174], [6.188, 3.767, 20.72], [6.675, 10.617, 15.363], [0.957, 4.803, 17.294], [4.261, 2.165, 19.217], [0.278, 2.262, 13.777], [8.597, 7.572, 13.818], [10.479, 5.195, 18.787], [6.634, 2.119, 17.624], [6.26, 10.909, 17.102], [9.067, 8.36, 16.675], [8.861, 7.147, 20.734], [8.73, 2.034, 14.669], [3.688, 10.686, 20.896], [9.023, 10.808, 21.069], [3.397, 7.335, 18.806], [5.05, 3.941, 17.981], [4.872, 7.755, 17.969], [7.717, 1.421, 12.518], [9.228, 8.15, 9.856], [3.752, 3.8, 21.23], [10.149, 3.764, 16.59], [2.607, 8.925, 18.856], [3.274, 7.241, 15.338], [6.928, 9.642, 18.152], [6.489, 2.972, 14.472], [1.116, 5.669, 15.578], [8.789, 0.838, 16.95], [7.514, 7.225, 18.626], [6.442, 9.703, 13.244], [2.356, 0.837, 18.758], [4.608, 6.167, 14.496]]}, "run_times": ["melt and quench of 2 cells with the learned potential PET-MAD, 64 runs (183 atoms): 2,870 to 6,989 s each on 4 vCPUs (AMD EPYC, Intel Xeon).", "r²SCAN relaxation, 127 runs (183 atoms): 169 to 1,057 s each on 16 vCPUs (AMD EPYC, Intel Xeon).", "HSE06 single point, 3 runs (183 atoms): 567 to 1,254 s each on 16 vCPUs (AMD EPYC, Intel Xeon)."]}